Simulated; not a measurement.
{"formula": "V5Mn4Ru", "space_group": "P4/mmm", "property": "optical response and colour of a metal", "method": {"name": "r²SCAN", "program": "dft", "known_error": "In our tests on 21 metals, its reflectance near 633 nm missed the measured one by 4 percentage points in the median, but by 19 to 28 in copper, TiN and AuAl₂, and in an earlier test by 38 in VN."}, "notes": ["The spectrum is that of independent particles, without local fields or spin–orbit coupling. The free electrons' damping isn't calculated, but taken as 0.1 eV. The transitions between bands are smeared by 0.1 eV, and their lifetimes, which would smooth peaks and dips, are left out.", "A reflectance is a flat surface's at normal incidence, and the colour is that of its mirror reflection in daylight. They and ε are means over polarisations. The film is free-standing and has that mean ε, and the sunlight is AM1.5G. The sphere is far smaller than the wavelength, and a value for a range is a mean over photon energy. The dip is the lowest clear local minimum from 390 to 750 nm, and its place is only rough.", "These are the figures of the magnetic order that is given, and can change much with that order. The plasma energy and colour can be far off if the moments are false.", "The lowest plasmon is taken as the first energy at which ε₁ rises through zero with an ε₂ under 2, or under 5 if that zero is sharp. The strongest peak of energy loss can lie far higher. Over 8 eV ε₁ often grazes zero, so the plasmon can be many eV wide, and another zero could have counted. Its energy hasn't been tested against measurement.", "The remaining notes are on the crystal's structure and ground state.", "r²SCAN can give a metal moments that are too large, or that the real one lacks, and can choose the wrong order.", "r²SCAN's large moments on V made several metals' volumes over 5% too large in our tests."], "values": {"unscreened_plasma_energy_of_free_electrons_eV": 3.94, "least_unscreened_plasma_energy_over_polarisations_eV": 3.6, "polarisation_of_plasmon_and_onset": "across c", "lowest_plasmon_eV": 12.42, "interband_onset_eV": null, "reflectance_percent": {"450 nm": 50, "550 nm": 50, "633 nm": 53, "650 nm": 53}, "permittivity_at_633_nm": {"ε1": 4.1, "ε2": 22}, "dip_in_reflectance": {"wavelength_nm": 490, "reflectance_percent": 49}, "interband_ε2": {"0.5 eV": 47, "0.75 eV": 45, "1 eV": 39, "1.25 eV": 27, "1.5 eV": 26, "2 eV": 21, "3 eV": 23, "5 eV": 10}, "colour_CIELAB": {"L*": 76, "a*": 2, "b*": 1, "C*": 2}, "sunlight_absorbed_by_an_opaque_piece_percent": 43, "daylight_through_a_10_nm_film_percent": 22, "width_of_hyperbolic_range_eV": 0.0, "absorption_of_a_small_sphere_in_water_um2_per_um3": {"400 to 700 nm": 10, "700 to 1350 nm": 4.8}, "mean_interband_ε2_from_800_to_2500_nm": 36}, "structure": {"cell": {"a": 2.983, "c": 14.943}, "sites": [["V", "1a", 0, 0, 0], ["V", "2g", 0, 0, 0.1994], ["V", "2g", 0, 0, 0.3979], ["Mn", "2h", 0.5, 0.5, 0.0994], ["Mn", "2h", 0.5, 0.5, 0.2978], ["Ru", "1d", 0.5, 0.5, 0.5]], "relaxed_in": "r²SCAN", "starting_structure": "a calculated one from the Open Quantum Materials Database"}, "ground_state": {"method": "r²SCAN", "program": "dft", "energy_above_hull_meV_per_atom": 9, "magnetic_order": "ferrimagnetic"}, "notes_on_the_results": {"notes": ["The free electrons' plasma energy is 3.94 eV (4.1 across c and 3.6 along c). The plasmon is given for light polarised across c, where the crystal conducts best. That polarisation's ε₁ first rises through zero at 1.22 eV, but with an ε₂ of 29 that is too damped to count as a plasmon. The lowest zero that is sharp, or has little loss, is the plasmon at 12.42 eV.", "Up to 8 eV, the mean ε₂ of the transitions between bands has a local peak of 26 at 3.3 eV. For light polarised across c, the ε₂ of the transitions between bands is already over 1 at 0.3 eV, the lowest energy that is looked at, so no onset is given. A clear window, in which it stays under 1 just above the plasmon, is looked for only where the plasmon lies under 5 eV.", "The absorption of a small sphere of it in water has no strong, clear peak between 0.5 and 5 eV, but rises to 41 μm² per μm³ by 5 eV. The sphere's plasmon needs ε₁ near −3.5 and a small ε₂.", "From 0.61 eV to 0.87 eV, ε₁ is negative for one polarisation and positive for another, and that is the widest of several such stretches. But to count as hyperbolic it has to be larger in size than ε₂ in both, and no such range is 0.05 eV wide. Within that stretch it comes nearest at 0.71 eV, where ε is −12 + 43i across c and 14 + 55i along c."]}, "run_times": {"this_property": ["r²SCAN single point with independent-particle optics (10 atoms, 676 k-points, 338-point k-mesh for the optics, 167 bands, k·p interpolation between the k-points, spin-polarised): 3.7 min on 4 vCPUs (AMD EPYC)."]}}